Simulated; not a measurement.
{"formula": "CeBiPuO2", "space_group": "I4mm", "property": "plasma frequency and Fermi velocity", "method": {"name": "r²SCAN", "program": "The DFT code and BoltzTraP2 26.3.1", "known_error": "In our tests on 28 metals, its plasma frequencies missed the measured ones by 13% in the median and were mostly too high, most of all in the magnets Fe and FeSn, at 1.7 and 2.6 times the measured."}, "notes": ["BoltzTraP2 interpolated the bands from 4121 irreducible k-points. The sums over the Fermi surface are at 300 K, without spin–orbit coupling, averaged over magnetic domains. The plasma frequency is Drude's, unscreened. All electrons are taken to have one mean free path λ, which isn't calculated. Correlations that make electrons heavier are left out.", "In reality an actinide's 5f bands are much changed by spin–orbit coupling and by correlation, which are left out, so these figures are only a rough guide wherever those bands reach the Fermi level.", "These are the figures of the magnetic order that is given, and can change much with that order.", "Where Ce's 4f states lie at the Fermi level, their correlation can make the real velocity and plasma frequency far lower.", "The remaining notes are on the crystal's structure and ground state.", "r²SCAN leaves the 4f electron of trivalent Ce at the Fermi level, which can make an insulator a metal. A partly filled 4f shell has several states in r²SCAN, and a calculation can end in one that is up to 0.1 eV per atom above the lowest.", "A partly filled 5f shell has several states in r²SCAN, and a calculation can end in one that is up to 0.1 eV per atom above the lowest, with another gap and another ranking of the magnetic orders. In our tests, r²SCAN's volumes for metals with moments on plutonium ran from 6% too small to 10% too large.", "The ground state's moments on plutonium are the spins alone, without the orbital moments that spin–orbit coupling brings. The real moments on plutonium, and their order, may be quite different, and in many such metals they vanish.", "DFT can miss strong correlation in the 5f bands of plutonium, so the real states at the Fermi level may be quite different.", "Without a U, r²SCAN can turn an insulating oxide or halide with moments into a metal.", "r²SCAN can give a metal moments that are too large, or that the real one lacks, and can choose the wrong order."], "caution": "The crystal's structure or ground state is in some doubt; see the notes after the results.", "structure": {"cell": {"a": 3.986, "c": 13.412}, "sites": [["Ce", "2a", 0, 0, 0], ["Bi", "2a", 0, 0, 0.3366], ["Pu", "2a", 0, 0, 0.6797], ["O", "4b", 0, 0.5, 0.0898]], "relaxed_in": "r²SCAN", "starting_structure": "a calculated one from the Alexandria database"}, "values": {"plasma_frequency_eV": 3.25, "rms_fermi_velocity_1e5_m_per_s": 3.07, "resistivity_times_mean_free_path_1e-16_ohm_m2": 22.1, "lowest_plasma_frequency_eV": 0.93, "highest_plasma_frequency_eV": 3.93, "resistivity_times_mean_free_path_along_best_axis_1e-16_ohm_m2": 16.2, "resistivity_times_mean_free_path_along_worst_axis_1e-16_ohm_m2": 81.4, "spin_polarisation_of_current_percent": -50}, "ground_state": {"method": "r²SCAN", "program": "dft", "energy_above_hull_meV_per_atom": 0, "magnetic_order": "ferromagnetic", "kind_of_order_is_decided_in_this_method": false}, "notes_on_the_results": {"notes": ["The plasma frequency is 3.93 eV in the ab plane and 0.93 along c, with a root mean square of 3.25.", "The resistivity times λ is 16.2 × 10⁻¹⁶ Ω m² in the ab plane and 81.4 along c, with a harmonic mean of 22.1.", "The mean plasma frequency is 1.62 eV for the majority spin and 2.82 eV for the minority spin, which add in squares. In these sums the two spins have 0.82 and 0.09 states per eV and atom, with root-mean-square velocities of 1.61 and 8.42 × 10⁵ m/s. With one relaxation time, the current's spin polarisation is 50%, in favour of the minority spin.", "The remaining notes are on the crystal's structure and ground state.", "The magnetic order is undecided, since an order that lay near or below parallel spins in rougher runs has no final run on this structure.", "A distortion to a lower symmetry strains the crystal by up to 0.9% and shifts atoms by up to 0.05 Å, which is averaged out in the structure that is given."]}, "run_times": {"this_property": ["r²SCAN single point with band energies, 11 runs (5 atoms, 960 k-points, spin-polarised): from 1.8 min (bands at 524 k-points) to 6.4 min (bands at 765 k-points) on 16 vCPUs, summing to 47 min.", "BoltzTraP2, band interpolation and Boltzmann transport, 3 runs (5 atoms, 8 bands): from 15 s (202 irreducible k-points) to 23 s (1,530 irreducible k-points) on 4 vCPUs (AMD EPYC), summing to 55 s.", "BoltzTraP2, band interpolation and Boltzmann transport (5 atoms, 8 bands, 4,121 irreducible k-points): 50 s on 32 vCPUs (AMD EPYC).", "Together these used 13 vCPU-hours."]}}